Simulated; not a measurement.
{"formula": "K2TaNbO6", "space_group": "P4mm", "property": "band gap under pressure", "method": {"name": "r²SCAN, from cells of slightly less and more volume with the shape and atoms relaxed, at 0 K", "program": "dft", "known_error": "In our tests of r²SCAN on nine mostly stiff crystals without moments, the gap's dE/d ln V was on average 1.0 eV from the measured one and its dE/dP 7 meV per GPa, though a soft crystal's error per GPa can be many times that."}, "notes": ["The slopes leave out spin–orbit coupling, which can change them.", "The remaining notes are on the crystal's structure and ground state.", "The gap in r²SCAN is typically 20 to 30% too narrow, by our tests."], "caution": "Some of these results are doubtful; see the notes after them.", "values": {"gap_slope_with_pressure_meV_per_GPa": 8.2, "gap_slope_with_log_volume_eV": -1.23, "least_direct_gap_slope_with_log_volume_eV": -1.41, "hydrostatic_bulk_modulus_GPa": 150}, "structure": {"cell": {"a": 5.633, "c": 4.044}, "sites": [["K", "2c", 0.5, 0, 0], ["Ta", "1a", 0, 0, 0.4922], ["Nb", "1b", 0.5, 0.5, 0.4821], ["O", "1a", 0, 0, 0.0196], ["O", "1b", 0.5, 0.5, 0.0222], ["O", "4d", 0.2498, 0.2498, 0.5179]], "relaxed_in": "r²SCAN", "starting_structure": "a calculated one from the Alexandria database"}, "ground_state": {"method": "r²SCAN", "program": "dft", "energy_above_hull_meV_per_atom": 2, "band_gap_eV": 2.27, "band_gap_with_spin_orbit_eV": 2.25, "magnetic_order": "none"}, "notes_on_the_results": {"notes": ["With 2% less and more volume (steps of 0.02 in ln V), and the shape and atoms relaxed, the pressure changes by +3.35 and −2.64 GPa, which is a bulk modulus of 150 GPa. Each 1% of volume changes a by 0.19% and c by 0.62%.", "The r²SCAN gap changes by +25 meV when squeezed and by −24 meV when stretched, so dE/d ln V is −1.23 eV and dE/dP is 8.2 meV per GPa.", "The least direct gap changes by +28 meV when squeezed and by −28 meV when stretched, so its dE/d ln V is −1.41 eV and its dE/dP is 9.4 meV per GPa.", "Its elastic constants didn't settle whether the structure is mechanically stable, and these results are for it with its symmetry kept."]}, "run_times": {"this_property": ["r²SCAN relaxation in a fixed cell, 7 runs (10 atoms, 300 k-points): from 9 s (3 steps) to 23 s (6 steps) on 4 vCPUs (AMD EPYC), summing to 1.9 min.", "r²SCAN single point with band energies, 3 runs (10 atoms, 72 k-points): from 5 s (bands at 38 k-points) to 6 s (bands at 58 k-points) on 4 vCPUs (AMD EPYC), summing to 17 s.", "Together these used 8.8 vCPU-minutes."]}}